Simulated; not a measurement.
{"formula": "KAmSe2", "space_group": "R-3m", "property": "Bader charges", "method": {"name": "r²SCAN+rVV10, with Bader's analysis of the density", "program": "our DFT code", "known_error": "In our tests on over 100 crystals, our DFT code's and VASP's mean charges of an element differed by 0.01 e in the median, and by about 0.3 e at most, in perchlorates, where our DFT code's match a calculation with all the electrons."}, "notes": ["A Bader charge is not an oxidation state: in a salt it's usually smaller, and in an alloy it also counts how the atoms share the space.", "Our own script averages the atoms' charges, and gives any maximum of the density on a bond between two like atoms of a non-metal or metalloid to those atoms.", "Electrons between the atoms, as in an electride, count as an atom's unless the density has a maximum there.", "The values leave out spin–orbit coupling.", "The remaining notes are on the crystal's structure and ground state.", "Nearly all the compounds of Am from which the hull is built are copies of like elements' compounds, so a missing competing phase is likelier than usual.", "A partly filled 5f shell has several states in r²SCAN, and a calculation can end in one that is up to 0.1 eV per atom above the lowest, with another gap and another ranking of the magnetic orders. In our tests against measurement, r²SCAN bound trivalent americium too weakly, by about 0.8 eV for each Am atom, and tetravalent by 0.4. So it can make americium divalent where it really isn't.", "The ground state's moments on americium are the spins alone, without the orbital moments that spin–orbit coupling brings. In trivalent americium, the usual kind, the orbital moment cancels the spin, so americium may really have no moment.", "r²SCAN puts the filled 5f levels of americium too high and the empty ones too low, which can close a gap, and then makes its magnetic order unreliable.", "r²SCAN+rVV10 can give a metal moments that are too large, or that the real one lacks, and can choose the wrong order."], "caution": "The crystal's structure or ground state is in some doubt; see the notes after the results.", "values": {"mean_charges_e": {"K": 0.8, "Am": 1.65, "Se": -1.22}, "mean_basin_volumes_Å3": {"K": 21.5, "Am": 21.5, "Se": 38.3}}, "structure": {"cell": {"a": 4.308, "c": 22.326}, "sites": [["K", "3a", 0, 0, 0], ["Am", "3b", 0, 0, 0.5], ["Se", "6c", 0, 0, 0.236]], "relaxed_in": "r²SCAN+rVV10", "starting_structure": "a guess, made by putting other elements into another crystal's structure, with its cell estimated from like compounds, by learned potentials and a fit to DFT's volumes"}, "ground_state": {"method": "r²SCAN+rVV10", "program": "our DFT code", "energy_above_hull_meV_per_atom": 0, "magnetic_order": "ferromagnetic", "kind_of_order_is_decided_in_this_method": false}, "notes_on_the_results": {"notes": ["The remaining notes are on the crystal's structure and ground state.", "The magnetic order is undecided, since the lowest states are too close to rank with confidence."]}, "run_times": {"this_property": ["Our DFT code, r²SCAN+rVV10 single point with Bader charges (4 atoms, 2,048 k-points, spin-polarised): 15 s on 16 vCPUs (AMD EPYC)."]}}